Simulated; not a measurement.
{"formula": "SrCu2Al", "space_group": "P6_3/mmc", "property": "electric field gradients and quadrupole couplings", "method": {"name": "r²SCAN", "program": "dft", "known_error": "In our tests on 74 crystals, 83 quadrupole couplings of various elements lay typically 10% from the measured ones, and within 25% four times in five, though small ones can be far off."}, "notes": ["The gradients are for atoms at rest. Vzz is the tensor's principal value of largest size. A coupling is the size of eQVzz/h, for the isotope's tabulated quadrupole moment Q (Stone, IAEA, INDC(NDS)-0833, 2021)."], "caution": "Some of these results are doubtful; see the notes after them.", "values": {"sites": {"Sr": {"Vzz_1e21_V_per_m2": -8.24, "asymmetry": 0.0, "isotope": "87Sr", "quadrupole_coupling_size_MHz": 60.8, "highest_NQR_line_MHz": 10.1}, "Cu": {"Vzz_1e21_V_per_m2": 6.11, "asymmetry": 0.0, "Vzz_axis": "along c", "isotope": "63Cu", "quadrupole_coupling_size_MHz": 32.5, "highest_NQR_line_MHz": 16.3}, "Al": {"Vzz_1e21_V_per_m2": 3.72, "asymmetry": 0.0, "isotope": "27Al", "quadrupole_coupling_size_MHz": 13.2, "highest_NQR_line_MHz": 3.96}}}, "structure": {"cell": {"a": 4.262, "c": 10.756}, "sites": [["Sr", "2c", "1/3", "2/3", 0.25], ["Cu", "4f", "1/3", "2/3", 0.5308], ["Al", "2a", 0, 0, 0]], "relaxed_in": "r²SCAN", "starting_structure": "a calculated one from the Alexandria database"}, "ground_state": {"method": "r²SCAN", "program": "dft", "energy_above_hull_meV_per_atom": 0, "magnetic_order": "none"}, "notes_on_the_results": {"notes": ["By Löwdin's projections, Cu's d orbitals hold 9.74 electrons, and dxy + dx²−y² − (dxz + dyz)/2 − dz² is −0.05, with z along the axis of Vzz. These counts move charge from anions to cations, so they compare only between sites with like neighbours, and to about 0.03 electron. A positive imbalance makes Vzz more positive, but uneven p orbitals, which aren't counted, often outweigh it.", "At Sr and Al, a coarser mesh of k-points may change the gradient by up to a quarter, or by 0.04 × 10²¹ V/m² where it is small."]}, "run_times": {"this_property": ["r²SCAN single point with electric field gradients (8 atoms, 2,888 k-points): 11 s on 16 vCPUs (AMD EPYC).", "r²SCAN single point with electric field gradients (8 atoms, 1,350 k-points): 23 s on 4 vCPUs (AMD EPYC).", "r²SCAN single point (8 atoms, 720 k-points): 19 s on 4 vCPUs (AMD EPYC).", "Together these used 5.7 vCPU-minutes."]}}